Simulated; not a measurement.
{"formula": "Ca2MnO4", "space_group": "I4/mmm", "property": "surface energy and band edges", "of": {"face": "(1 0 1)", "terminations": ["MnO, with O at 0.57 Å beneath it as cut", "O, with Ca at 0.68 Å beneath it as cut"]}, "method": {"name": "r²SCAN+U (U = 1.7 eV on Mn) on a slab, with HSE06 for the band edges that are marked so", "program": "dft", "known_error": "Magnets with a gap are untested, and on ten faces of other crystals ionisation energies were on average 0.8 eV too low in r²SCAN and 0.4 eV off in HSE06, and up to 1.7 and 1.1 too low. No slab in those tests had a U."}, "notes": ["The slab was started in the crystal's magnetic order, and no other was tried at the face.", "The band edges are the crystal's own, and leave out the face's states in the gap, which either side may hold.", "The moments are sizes, for each element's outermost atoms, however deep those lie. Each is within a sphere whose radius is about 0.4 of its atom's shortest bond, so a change in that bond at the face changes the value by that alone.", "The cut breaks 26.3 Ca–O (2.52 to 2.62 Å) and 8.8 Mn–O (1.85 to 1.92 Å) bonds per nm², for the two new faces together.", "The slab's two sides differ, so its energy and stress are their means, and any pair of numbers is in the order of the terminations.", "With a U, the d or f electrons at a face may have several states, and no other was sought.", "The slab is bare and stoichiometric. A learned potential (PET-OMat) chose its cut and starting positions, from which r²SCAN+U relaxed it, with its middle held. A reconstruction may have been missed.", "The remaining notes are on the crystal's structure and ground state.", "A real form can lie above another if it is made at high pressure or temperature. DFT can also misrank two forms, as r²SCAN puts rutile above anatase, and hcp Co above bcc.", "In our tests on oxides, the gap in r²SCAN with a U missed measured ones by 0.5 eV on average, and was about as often too wide as too narrow.", "r²SCAN+U can choose the wrong magnetic order, or give one to a crystal that really has none."], "caution": "Some of these results are doubtful; see the notes after them.", "values": {"mean_surface_energy_J_per_m2": 1.55, "ionisation_energy_eV": [5.47, 5.55], "electron_affinity_eV": [4.07, 4.14], "ionisation_energy_hse06_eV": [6.17, 5.95], "electron_affinity_hse06_eV": [3.62, 3.4], "filled_surface_states_above_valence_top_eV": 0.16, "empty_surface_states_below_conduction_bottom_eV": 0.3, "mean_tensile_surface_stress_averaged_over_directions_N_per_m": 0.6, "outer_atoms_move_out_from_slab_middle_A": [{"O": 0.28, "Mn": 0.08}, {"O": -0.44}], "moment_within_spheres_of_topmost_atoms_μB": [{"Mn": 3.08}, {"Mn": 2.48}], "their_moment_within_spheres_in_the_crystal_μB": [{"Mn": 2.47}, {"Mn": 2.47}]}, "structure": {"cell": {"a": 3.692, "c": 11.815}, "sites": [["Ca", "4e", 0, 0, 0.3547], ["Mn", "2a", 0, 0, 0], ["O", "4c", 0, 0.5, 0], ["O", "4e", 0, 0, 0.1628]], "relaxed_in": "r²SCAN+U (U = 1.7 eV on Mn)", "starting_structure": "a calculated one from the Materials Project", "slab": {"atoms": 70, "thickness_A": 17.6, "surface_cell": {"a": 6.46, "b": 7.38, "gamma": 73.4}}}, "ground_state": {"method": "r²SCAN+U", "program": "dft", "energy_above_hull_meV_per_atom": 7, "magnetic_order": "antiferromagnetic"}, "notes_on_the_results": {"notes": ["Relaxed in a learned potential, the crystal itself gains a little by distorting, which may have lowered this surface energy by up to 0.12 J/m².", "Another cut of this face gives 1.4 J/m².", "The remaining notes are on the crystal's structure and ground state.", "The crystal lies 7 meV per atom above another structure of this formula, one from the Materials Project in space group I4_1/acd."]}, "run_times": {"this_property": ["The learned potential PET-OMat, first guess at the structure, which DFT may not use (14 atoms): 9 s on 4 vCPUs (AMD EPYC).", "The learned potential PET-OMat, screening and relaxations of candidate slabs, 5 runs: from 44 s (at most 96 atoms, 1 face) to 5.3 min (at most 200 atoms, 4 faces) on 16 vCPUs, summing to 14 min.", "r²SCAN+U relaxation in a fixed cell, 8 runs (spin-polarised, cell with vacuum): from 51 s (28 atoms, 16 k-points, 6 steps) to 3.6 min (70 atoms, 12 k-points, 6 steps) on 16 vCPUs (AMD EPYC), summing to 15 min.", "r²SCAN+U single point, 14 runs (spin-polarised): from 15 s (14 atoms, 84 k-points) to 4.7 min (70 atoms, 20 k-points, cell with vacuum) on 16 vCPUs (AMD EPYC), summing to 21 min.", "r²SCAN+U single point, 4 runs (spin-polarised): from 21 s (14 atoms, 80 k-points) to 87 s (28 atoms, 9 k-points, cell with vacuum) on 4 vCPUs (AMD EPYC), summing to 3.5 min.", "r²SCAN+U single point with band energies, 4 runs (spin-polarised, cell with vacuum): from 2.0 min (42 atoms, 16 k-points, bands at 26 k-points) to 5.6 min (126 atoms, 12 k-points, bands at 14 k-points) on 16 vCPUs (AMD EPYC), summing to 16 min.", "r²SCAN+U single point with band energies (14 atoms, 48 k-points, bands at 1 k-point, spin-polarised): 14 s on 4 vCPUs (AMD EPYC).", "HSE06 single point with band energies (14 atoms, 48 k-points, bands at 3 k-points, spin-polarised): 40 s on 16 vCPUs (AMD EPYC).", "HSE06 single point (84 atoms, 6 k-points, spin-polarised, cell with vacuum): 1.7 h on 32 vCPUs (AMD EPYC).", "HSE06 single point, 3 runs (9 k-points, spin-polarised, cell with vacuum): from 19 min (28 atoms) to 44 min (42 atoms) on 16 vCPUs (AMD EPYC), summing to 1.8 h.", "Together these used 100 vCPU-hours.", "These runs were for 4 cuts of its faces together."]}}